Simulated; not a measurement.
{"formula": "Sc3Zr3FeSb2", "space_group": "P-62m", "property": "relaxed structure and formation energy", "method": {"name": "r²SCAN", "program": "dft", "known_error": "On magnetic metals in our tests, it missed measured formation enthalpies by 0.08 eV per atom and volumes by 2% on average. Its competing phases and elements may have used any of our builds. Put on one zero, their energies agreed within 0.13 meV per atom in nine of ten, but about one magnetic run in fifty ended in another state."}, "notes": ["A learned potential took the relaxation's first steps, and DFT finished it. No distortion of lower symmetry was looked for, except any that an order of spins or orbitals brings, so the crystal may be unstable against one.", "The values with spin–orbit coupling rest on a further run, with no atom moved and the spins started along c. All the others leave it out.", "The hull is built from a list of measured and predicted phases of these elements, in the same method. Most of those were relaxed by a learned potential and then loosely by DFT, which in a few left the potential's cell as it was.", "In our tests the cohesive energies of 22 transition metals missed by 0.4 eV per atom on average, and a compound carries its elements' errors in proportion.", "The states at the Fermi level are averaged over about 0.1 eV.", "Our list of phases has no other structure of this formula, so none was compared.", "r²SCAN puts the magnetic metals Cr, Fe and Co too low in energy beside many of their compounds, so one that has been made can seem unstable, most of all where that element is among its competing phases. In our tests, the formation energies of CoSb, Co₂P, Zr₂Co, HfCo₂, FeGe, FeSi and Cr₃Si lay about 0.1 to 0.2 eV per atom above measured ones, but those of Pt's alloys with Cr or Fe (CrPt₃, FePt, FePt₃ and Fe₃Pt) lay about as far below.", "r²SCAN can give a metal moments that are too large, or that the real one lacks, and can choose the wrong order."], "values": {"formation_energy_eV_per_atom": -0.563, "energy_above_hull_meV_per_atom": 51, "cohesive_energy_eV_per_atom": 4.89, "band_gap_eV": 0.0, "states_at_fermi_level_per_eV_per_atom": 0.66, "unenhanced_sommerfeld_coefficient_mJ_per_K2_per_mol_of_atoms": 1.55, "density_g_per_cm3": 5.89, "volume_Å3_per_atom": 22.19, "magnetic_order": "ferromagnetic", "kind_of_order_is_decided_in_this_method": true, "net_moment_μB_per_formula_unit": 3.1, "formation_energy_with_spin_orbit_eV_per_atom": -0.563, "band_gap_with_spin_orbit_eV": 0.0, "states_at_fermi_level_with_spin_orbit_per_eV_per_atom": 0.66, "dimensions_of_bonding": 3, "is_polar": false, "nearest_neighbours_Å": {"Zr–Fe": 2.65, "Zr–Sb": 3.03, "Sc–Sb": 3.05}, "neighbours": {"Sc": "4 Sb at 3.05 Å, 1 Fe at 3.08 Å and 6 Zr (4 at 3.31 and 2 at 3.43 Å)", "Zr": "2 Fe at 2.65 Å (95° apart), 2 Sb at 3.03 Å, 2 Zr at 3.10 Å and 6 Sc (4 at 3.31 and 2 at 3.43 Å)", "Fe": "6 Zr at 2.65 Å and 3 Sc at 3.08 Å", "Sb": "3 Zr at 3.03 Å and 6 Sc at 3.05 Å"}, "shortest_distances_of_other_pairs_Å": {"Sc–Sc": 3.9, "Fe–Fe": 3.9, "Sb–Sb": 3.9}, "lowest_mixture_of_other_formulas": [{"formula": "ScZrSb", "space_group": "P4/nmm", "share_of_atoms": 0.389, "formation_energy_eV_per_atom": -0.843, "structure_is_from": "our own calculations"}, {"formula": "Sc2Sb", "space_group": "P4/nmm", "share_of_atoms": 0.278, "formation_energy_eV_per_atom": -0.899, "structure_is_from": "the Materials Project"}, {"formula": "ZrFe2", "space_group": "Fd-3m", "share_of_atoms": 0.167, "formation_energy_eV_per_atom": -0.199, "structure_is_from": "the Materials Project"}, {"formula": "ScZr8", "space_group": "P6/mmm", "share_of_atoms": 0.167, "formation_energy_eV_per_atom": -0.02, "structure_is_by_analogy": true}], "energy_above_that_mixture_meV_per_atom": 51}, "structure": {"cell": {"a": 7.689, "c": 3.901}, "sites": [["Sc", "3f", 0.4001, 0, 0], ["Zr", "3g", 0.7675, 0, 0.5], ["Fe", "1a", 0, 0, 0], ["Sb", "2d", "1/3", "2/3", 0.5]], "relaxed_in": "r²SCAN", "before_relaxation": {"source": "a calculated one from the Open Quantum Materials Database", "space_group": "P-62m", "cell": {"a": 7.813, "c": 3.68}, "sites": [["Sc", "3f", 0.3964, 0, 0], ["Zr", "3g", 0.7624, 0, 0.5], ["Fe", "1a", 0, 0, 0], ["Sb", "2d", "1/3", "2/3", 0.5]]}}, "notes_on_the_results": {"notes": ["The formation energy is relative to hcp Sc (ferromagnetic in r²SCAN, unlike the real metal; the moments lower that metal by about 40 meV per Sc atom), ω-Zr (lower in r²SCAN than its usual form), ferromagnetic bcc Fe and rhombohedral Sb."]}, "run_times": {"relaxation_and_ground_state": ["The learned potential PET-OMat, first guess at the structure, which DFT may not use (9 atoms): 9 s on 4 vCPUs (AMD EPYC).", "r²SCAN single point, 8 runs (9 atoms): from 12 s (250 k-points, light settings) to 52 s (637 k-points, spin-polarised) on 4 vCPUs (AMD EPYC), summing to 3.5 min.", "r²SCAN single point, 9 runs (spin-polarised): from 14 s (18 atoms, 5×5×5 k-mesh, light settings) to 1.9 min (36 atoms, 112 k-points) on 16 vCPUs (AMD EPYC), summing to 7.2 min.", "r²SCAN relaxation, 2 runs (spin-polarised): 17 s (9 atoms, 250 k-points, 6 steps) and 56 s (18 atoms, 240 k-points, 4 steps) on 16 vCPUs (AMD EPYC).", "r²SCAN single point with band energies (9 atoms, 637 k-points, bands at 128 k-points, spin-polarised): 37 s on 16 vCPUs (AMD EPYC).", "r²SCAN single point with density of states (9 atoms, 128 k-points, 1,024-point k-mesh for the density of states, spin-polarised): 16 s on 16 vCPUs (AMD EPYC).", "r²SCAN+SOC single point with density of states (9 atoms, 128 k-points, 1,024-point k-mesh for the density of states): 65 s on 16 vCPUs (Intel Xeon).", "Together these used 3.0 vCPU-hours."]}}